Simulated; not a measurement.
{"formula": "MgRu2Al3", "space_group": "P4/mmm", "property": "orbital make-up of the electronic states", "method": {"name": "r²SCAN, with Löwdin's projections of the states", "program": "our DFT code", "known_error": "In our tests on 61 crystals, our DFT code and VASP agreed within 0.05 eV on a centre and 1 point on a share nine times in ten, but another choice of orbitals often changes a share by 10 to 60% of itself, and typically moves a centre by 0.1 eV, or by 0.3 for an early metal's d and 0.7 for a metal's p."}, "notes": ["Our DFT code projects the states on free atoms' orbitals, made orthogonal by Löwdin's method, and our own script averages over energy, so counts and shares are approximate.", "A shell's centre is the mean energy of the middle 80% of its filled states, over all its element's atoms, and its marks are the means around their 10% and 90% points. Its count includes its share of the bonds, so a formally empty shell has one too.", "Energies are from the Fermi level, and states are counted down to −12 eV, or −17 for Al 3p. A shell may have gaps between its marks, so its centre is a mean and needn't be a level. Weight in a distant band can pull a mark far out, and the centre too.", "Densities of states are of both spins, and are converged to about 5%, except beside narrow peaks and in dips. Those at the Fermi level are averaged over about 0.1 eV, so beside a steep edge they take in its tail.", "The rest of the states lies in shells that aren't named, such as most elements' outer s, or in no orbital, as between the atoms. Most metals' empty p shells aren't projected on, so their neighbours' counts and shares take in part of that weight."], "values": {"filled_shells": {"Ru 4d": {"electrons_per_atom": 7.7, "centre_eV": -2.34, "lower_mark_eV": -4.9, "upper_mark_eV": -0.7}, "Al 3p": {"electrons_per_atom": 2.2, "centre_eV": -3.66, "lower_mark_eV": -7.1, "upper_mark_eV": -1.0}}, "states_at_the_fermi_level_per_eV_per_atom": 0.21, "mean_states_per_eV_per_atom_in_ranges_from_the_fermi_level": {"−1.5 to 0 eV": 0.74, "−0.3 to 0 eV": 0.25, "0 to 0.3 eV": 0.2, "0 to 1.5 eV": 0.24}, "shares_at_the_fermi_level_percent": {"Ru 4d": 47, "Al 3p": 35, "the rest": 18}, "states_at_the_fermi_level_per_eV_per_atom_of_its_element": {"Ru 4d": 0.3, "Al 3p": 0.15}}, "structure": {"cell": {"a": 3.077, "c": 9.318}, "sites": [["Mg", "1a", 0, 0, 0], ["Ru", "2g", 0, 0, 0.3377], ["Al", "1d", 0.5, 0.5, 0.5], ["Al", "2h", 0.5, 0.5, 0.2048]], "relaxed_in": "r²SCAN", "starting_structure": "a calculated one from the Alexandria database"}, "ground_state": {"method": "r²SCAN", "program": "our DFT code", "energy_above_hull_meV_per_atom": 70, "magnetic_order": "none"}, "notes_on_the_results": {"notes": ["Within 1.5 eV of the Fermi level the density of states, per eV and atom and averaged over about 0.1 eV, is highest (1.15) at −0.85 eV. It stays above half of that from −2.33 to −0.43 eV, which reaches beyond those 1.5 eV. Within 1.5 eV of the Fermi level it is lowest (0.11) at +0.95 eV."]}, "run_times": {"this_property": ["Our DFT code, r²SCAN single point with density of states (6 atoms, 576 k-points, 3,087-point k-mesh for the density of states): 22 s on 4 vCPUs (AMD EPYC)."]}}